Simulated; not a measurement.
{"formula": "GdAl2", "space_group": "Fd-3m", "property": "the elastic constants, and the bulk, shear and Young's moduli, in a hybrid", "method": {"name": "small strains in a hybrid, starting from the crystal as relaxed in PBE0", "program": "dft", "run_in": "PBE0", "in_general": "The crystal is strained slightly along each independent direction, in the hybrid that relaxed it and its own magnetic order. Each cell's atoms are relaxed on a coarse k-mesh, and r²SCAN's change of stress on a fine one corrects for that, except in a magnetic or correlated insulator, or where a strain nearly closes r²SCAN's gap. The moduli are Hill's means at 0 K. The DFT code relaxes the crystal and each strained cell's atoms, and gives the stresses. Our own scripts combine them and fit the constants.", "caveats": ["The DFT code strained the relaxed crystal in PBE0. Its largest moment is 7.26 μB. Its stresses are corrected for a coarse k-mesh by runs of r²SCAN.", "Those differ slightly, which adds to the error of any difference between the runs, and can by itself fail a check."]}, "caution": "Some of these results are doubtful; see the notes after them.", "structure": {"origin_choice": 2, "cell": {"a": 7.898}, "sites": [["Gd", "8a", 0.125, 0.125, 0.125], ["Al", "16d", 0.5, 0.5, 0.5]], "relaxed_in": "PBE0", "starting_structure": "a calculated one from the Materials Project"}, "values": {"bulk_modulus_in_GPa": 83, "shear_modulus_in_GPa": 68, "Young's_modulus_in_GPa": 160}, "notes_on_the_results": {"notes": ["The DFT code strained the relaxed crystal in PBE0. Its largest moment is 7.26 μB. Its stresses are corrected for a coarse k-mesh by runs of r²SCAN. r²SCAN has next to no gap there, so that correction is rough. With unscreened exchange a metal's shear constants may be further off.", "Elastic constants in GPa (atoms relaxed under strains of about 2%): C₁₁ = 183, C₁₂ = 32.3, C₄₄ = 63.3.", "A polycrystal, by Hill's mean: bulk modulus 82.6 GPa, shear modulus 67.9 GPa, Young's modulus 160 GPa, Poisson's ratio 0.18.", "With 216 k-points on the coarse mesh in place of 125, the bulk and shear moduli are 82.2 and 68.0 GPa, and single strains' stiffnesses move by up to 4%.", "Held at the hybrid's lattice and not its own, and with its atoms relaxed, r²SCAN gives a bulk modulus of 80.5 GPa and a shear modulus of 67.8 GPa."], "on_the_method": {"caveats": ["r²SCAN has next to no gap there, so that correction is rough. With unscreened exchange a metal's shear constants may be further off.", "With 216 k-points on the coarse mesh in place of 125, the bulk and shear moduli are 82.2 and 68.0 GPa, and single strains' stiffnesses move by up to 4%."]}}, "run_times": {"this_calculation": ["r²SCAN relaxation in a fixed cell for the elastic constants, 3 runs (6 atoms, 12×12×12 k-mesh, spin-polarised): from 11 s (1 step) to 69 s (3 steps) on 16 vCPUs, summing to 2.5 min.", "PBE0 relaxation in a fixed cell for the elastic constants, 3 runs (6 atoms, 5×5×5 k-mesh, spin-polarised): from 21 s (1 step) to 2.0 min (4 steps) on 16 vCPUs (AMD EPYC), summing to 4.2 min.", "r²SCAN single point for the elastic constants, 5 runs (6 atoms, spin-polarised): from 5 s (5×5×5 k-mesh) to 9 s (6×6×6 k-mesh) on 4 vCPUs (AMD EPYC), summing to 36 s.", "r²SCAN single point for the elastic constants (6 atoms, 12×12×12 k-mesh, spin-polarised): 18 s on 4 vCPUs (AMD EPYC).", "r²SCAN single point for the elastic constants, 2 runs (6 atoms, 12×12×12 k-mesh, spin-polarised): 20 to 23 s each on 16 vCPUs (AMD EPYC).", "PBE0 single point for the elastic constants, 2 runs (6 atoms, 6×6×6 k-mesh, spin-polarised): 73 s to 1.7 min each on 16 vCPUs (AMD EPYC).", "Together these used 2.8 vCPU-hours."]}}